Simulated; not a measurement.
{"formula": "Rb3KO2", "space_group": "C2/m", "property": "electric field gradients and quadrupole couplings", "method": {"name": "r²SCAN+rVV10", "program": "dft", "known_error": "In our tests on 74 crystals, 83 quadrupole couplings of various elements lay typically 10% from the measured ones, and within 25% four times in five, though small ones can be far off."}, "notes": ["The gradients are for atoms at rest. Vzz is the tensor's principal value of largest size. A coupling is the size of eQVzz/h, for the isotope's tabulated quadrupole moment Q (Stone, IAEA, INDC(NDS)-0833, 2021). A site's number counts its element's sites in the structure's order.", "The remaining notes are on the crystal's structure and ground state.", "The gap in r²SCAN+rVV10 is typically 20 to 30% too narrow, by our tests."], "caution": "Some of these results are doubtful; see the notes after them.", "structure": {"cell": {"a": 15.519, "b": 4.652, "c": 8.122, "beta": 100.35}, "sites": [["Rb", "4i", 0.0588, 0, 0.1916], ["Rb", "4i", 0.1871, 0, 0.5648], ["Rb", "4i", 0.3162, 0, 0.9414], ["K", "4i", 0.4378, 0, 0.3185], ["O", "4i", 0.1247, 0, 0.8677], ["O", "4i", 0.3821, 0, 0.6193]], "relaxed_in": "r²SCAN+rVV10", "starting_structure": "a calculated one from the Alexandria database"}, "values": {"sites": {"Rb1": {"Vzz_1e21_V_per_m2": 1.14, "asymmetry": 0.25, "isotope": "87Rb", "quadrupole_coupling_size_MHz": 3.67, "highest_NQR_line_MHz": 1.85}, "Rb2": {"Vzz_1e21_V_per_m2": -0.71, "asymmetry": 0.79, "isotope": "87Rb", "quadrupole_coupling_size_MHz": 2.31, "highest_NQR_line_MHz": 1.27}, "Rb3": {"Vzz_1e21_V_per_m2": 1.17, "asymmetry": 0.7, "isotope": "87Rb", "quadrupole_coupling_size_MHz": 3.78, "highest_NQR_line_MHz": 2.04}, "K": {"Vzz_1e21_V_per_m2": 0.51, "asymmetry": 0.5, "Vzz_axis": "along b", "isotope": "39K", "quadrupole_coupling_size_MHz": 0.739, "highest_NQR_line_MHz": 0.384}, "O1": {"Vzz_1e21_V_per_m2": 0.44, "asymmetry": 0.91, "isotope": "17O", "quadrupole_coupling_size_MHz": 0.274, "highest_NQR_line_MHz": 0.074}, "O2": {"Vzz_1e21_V_per_m2": 0.55, "asymmetry": 0.94, "isotope": "17O", "quadrupole_coupling_size_MHz": 0.339, "highest_NQR_line_MHz": 0.091}}}, "ground_state": {"method": "r²SCAN+rVV10", "program": "dft", "energy_above_hull_meV_per_atom": 7, "magnetic_order": "none"}, "notes_on_the_results": {"notes": ["Where the asymmetry is near 1, Vzz's sign and axis say little.", "The remaining notes are on the crystal's structure and ground state.", "The crystal's relaxation moved far from the starting structure."]}, "run_times": {"this_property": ["r²SCAN+rVV10 single point with electric field gradients (12 atoms, 128 k-points): 10 s on 16 vCPUs (Intel Xeon)."]}}